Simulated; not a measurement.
{"formula": "Sc", "space_group": "P6_3/mmc", "property": "the elastic constants, and the bulk, shear and Young's moduli", "method": {"name": "small strains, starting from the crystal as relaxed in r²SCAN", "program": "VASP 6.6.1", "run_in": "r²SCAN", "as_run": ["VASP strained the relaxed crystal, in r²SCAN."], "in_general": "The cell is strained slightly along each independent direction, its atoms are relaxed, and the elastic constants are read from the stresses, in the ground state's own method and magnetic order. The moduli are Hill's means for a dense polycrystal at 0 K. They say how a perfect crystal gives at first, and nothing of when it yields or breaks. Our DFT code, VASP or ABINIT gives the forces and stresses, and our own scripts fit the constants to them. Outside our DFT code they also relax the atoms, and they correct VASP's stress for its cutoff."}, "notes": ["VASP strained the relaxed crystal, in r²SCAN."], "structure": {"cell": {"a": 3.287, "c": 5.337}, "sites": [["Sc", "2c", "1/3", "2/3", 0.25]], "relaxed_in": "r²SCAN", "starting_structure": "a measured one from the Crystallography Open Database"}, "values": {"bulk_modulus_in_GPa": 57, "shear_modulus_in_GPa": 37, "Young's_modulus_in_GPa": 92}, "notes_on_the_results": {"notes": ["Elastic constants in GPa (atoms relaxed under strains of about 2%, x along a and y in the plane of a and b): C₁₁ = 109, C₁₂ = 43.2, C₁₃ = 21.2, C₃₃ = 123, C₄₄ = 35.4.", "A polycrystal, by Hill's mean: bulk modulus 56.9 GPa, shear modulus 37.2 GPa, Young's modulus 91.7 GPa, Poisson's ratio 0.23."]}, "run_times": {"this_calculation": ["The learned potential PET-OMat, finite-difference Hessian to precondition DFT's relaxation, 5 runs (2 atoms): 1 to 11 s each on 4 vCPUs (AMD EPYC), summing to 24 s.", "VASP, r²SCAN relaxation in a fixed cell for the elastic constants, 3 runs (2 atoms, 9,375 k-points, spin-polarised, 1 step): 1.9 to 3.2 min each on 16 vCPUs, summing to 8.1 min.", "VASP, r²SCAN relaxation in a fixed cell for the elastic constants, 2 runs (2 atoms, 9,375 k-points, spin-polarised, 3 steps): 30 to 32 min each on 32 vCPUs.", "Together these used 35 vCPU-hours."]}}